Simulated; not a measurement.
{"formula": "Ti6NbBi", "space_group": "Amm2", "property": "orbital make-up of the electronic states", "method": {"name": "r²SCAN, with Löwdin's projections of the states", "program": "our DFT code", "known_error": "In our tests on 61 crystals, our DFT code and VASP agreed within 0.05 eV on a centre and 1 point on a share nine times in ten, but another choice of orbitals often changes a share by 10 to 60% of itself, and typically moves a centre by 0.1 eV, or by 0.3 for an early metal's d and 0.7 for a metal's p."}, "notes": ["Our DFT code projects the states on free atoms' orbitals, made orthogonal by Löwdin's method, and our own script averages over energy, so counts and shares are approximate.", "A shell's centre is the mean energy of the middle 80% of its filled states, over all its element's atoms, and its marks are the means around their 10% and 90% points. Its count includes its share of the bonds, so a formally empty shell has one too.", "Energies are from the Fermi level, and states are counted down to −17 eV. A shell may have gaps between its marks, so its centre is a mean and needn't be a level. Weight in a distant band can pull a mark far out, and the centre too.", "Densities of states are of both spins, and are converged to about 5%, except beside narrow peaks and in dips. Those at the Fermi level are averaged over about 0.1 eV, so beside a steep edge they take in its tail.", "The rest of the states lies in shells that aren't named, such as most elements' outer s, or in no orbital, as between the atoms. Most metals' empty p shells aren't projected on, so their neighbours' counts and shares take in part of that weight.", "These states are calculated without spin–orbit coupling, which would split Bi 6p.", "The remaining notes are on the crystal's structure and ground state.", "r²SCAN can give a metal moments that are too large, or that the real one lacks, and can choose the wrong order."], "structure": {"cell": {"a": 4.577, "b": 6.741, "c": 9.45}, "sites": [["Ti", "2a", 0, 0, 0], ["Ti", "2b", 0.5, 0, 0.2309], ["Ti", "4d", 0, 0.2213, 0.2451], ["Ti", "4e", 0.5, 0.2398, 0.4882], ["Nb", "2a", 0, 0, 0.4909], ["Bi", "2b", 0.5, 0, 0.7426]], "relaxed_in": "r²SCAN", "starting_structure": "a calculated one from the Alexandria database"}, "values": {"filled_shells": {"Ti 3d": {"electrons_per_atom": 2.9, "centre_eV": -1.16, "lower_mark_eV": -2.8, "upper_mark_eV": -0.3}, "Nb 4d": {"electrons_per_atom": 4.6, "centre_eV": -1.32, "lower_mark_eV": -3.0, "upper_mark_eV": -0.4}, "Bi 6s": {"electrons_per_atom": 1.6, "centre_eV": -12.05, "lower_mark_eV": -12.2, "upper_mark_eV": -9.5}, "Bi 6p": {"electrons_per_atom": 3.8, "centre_eV": -3.93, "lower_mark_eV": -5.2, "upper_mark_eV": -1.6}}, "states_at_the_fermi_level_per_eV_per_atom": 0.97, "mean_states_per_eV_per_atom_in_ranges_from_the_fermi_level": {"−1.5 to 0 eV": 1.38, "−0.3 to 0 eV": 1.09, "0 to 0.3 eV": 0.71, "0 to 1.5 eV": 1.0}, "shares_at_the_fermi_level_percent": {"Ti 3d": 75, "Nb 4d": 10, "Bi 6p": 1, "the rest": 14}, "states_at_the_fermi_level_per_eV_per_atom_of_its_element": {"Ti 3d": 0.97, "Nb 4d": 0.78, "Bi 6s": 0.016, "Bi 6p": 0.11}}, "ground_state": {"method": "r²SCAN", "program": "our DFT code", "energy_above_hull_meV_per_atom": 38, "magnetic_order": "antiferromagnetic"}, "notes_on_the_results": {"notes": ["Within 1.5 eV of the Fermi level the density of states, per eV and atom and averaged over about 0.1 eV, is highest (1.92) at −0.90 eV. It stays above half of that from −1.63 to +0.03 eV, which reaches beyond those 1.5 eV. Within 1.5 eV of the Fermi level it is lowest (0.51) at +0.25 eV."]}, "run_times": {"this_property": ["Our DFT code, r²SCAN single point with density of states (16 atoms, 192 k-points, 980-point k-mesh for the density of states, spin-polarised): 2.4 min on 16 vCPUs (AMD EPYC)."]}}